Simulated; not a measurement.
{"formula": "Rb2Pu2ZrSe6", "space_group": "C2/m", "property": "orbital make-up of the electronic states", "method": {"name": "r²SCAN+rVV10, with Löwdin's projections of the states", "program": "our DFT code", "known_error": "In our tests on 61 crystals, our DFT code and VASP agreed within 0.05 eV on a centre and 1 point on a share nine times in ten, but another choice of orbitals often changes a share by 10 to 60% of itself, and typically moves a centre by 0.1 eV, or by 0.3 for an early metal's d and 0.7 for a metal's p."}, "notes": ["Our DFT code projects the states on free atoms' orbitals, made orthogonal by Löwdin's method, and our own script averages over energy, so counts and shares are approximate.", "A shell's centre is the mean energy of the middle 80% of its filled states, over all its element's atoms, and its marks are the means around their 10% and 90% points. Its count includes its share of the bonds, so a formally empty shell has one too.", "Energies are from the valence-band top, and states are counted down to −12 eV, or −17 for Rb 4p, Pu 6d, Zr 4d and Se 4p. A shell may have gaps between its marks, so its centre is a mean and needn't be a level. Weight in a distant band can pull a mark far out, and the centre too.", "In reality the 5f states of Pu are much changed by spin–orbit coupling and by correlation, which are left out, so their figures are only a rough guide.", "The shares of the highest filled and the lowest empty state are means over any states that are degenerate with them. Those within 0.3 eV can differ, since a flatter band nearby can outweigh that state.", "The rest of the states lies in shells that aren't named, such as most elements' outer s, or in no orbital, as between the atoms. Most metals' empty p shells aren't projected on, so their neighbours' counts and shares take in part of that weight.", "The d shell of Pu is wide enough to take in part of the neighbours' states, so its weight in the filled states can be too high.", "These states are calculated without spin–orbit coupling, which would split Rb 4p and Se 4p.", "The remaining notes are on the crystal's structure and ground state.", "A partly filled 5f shell has several states in r²SCAN, and a calculation can end in one that is up to 0.1 eV per atom above the lowest, with another gap and another ranking of the magnetic orders.", "r²SCAN puts the filled 5f levels of plutonium too high and the empty ones too low, so the real gap may be much wider than r²SCAN's.", "r²SCAN+rVV10 can choose the wrong magnetic order, or give one to a crystal that really has none."], "caution": "The crystal's structure or ground state is in some doubt; see the notes after the results.", "values": {"filled_shells": {"Rb 4p": {"electrons_per_atom": 6.0, "centre_eV": -11.61, "lower_mark_eV": -12.0, "upper_mark_eV": -11.5}, "Pu 6d": {"electrons_per_atom": 2.0, "centre_eV": null, "lower_mark_eV": null, "upper_mark_eV": -2.1}, "Pu 5f": {"electrons_per_atom": 5.3, "centre_eV": -0.87, "lower_mark_eV": -2.1, "upper_mark_eV": -0.3}, "Zr 4d": {"electrons_per_atom": 2.6, "centre_eV": null, "lower_mark_eV": null, "upper_mark_eV": -2.2}, "Se 4p": {"electrons_per_atom": 4.7, "centre_eV": -2.74, "lower_mark_eV": -3.9, "upper_mark_eV": -1.7}}, "shares_within_0.3_eV_of_the_valence_band_top_percent": {"Pu 5f": 89, "Se 4p": 9, "Pu 6d": 1, "Zr 4d": 1, "the rest": 1}, "shares_within_0.3_eV_of_the_conduction_band_bottom_percent": {"Pu 5f": 85, "Zr 4d": 6, "Se 4p": 5, "Pu 6d": 3, "the rest": 2}, "shares_of_the_highest_filled_state_percent": {"Se 4p": 50, "Pu 5f": 48, "Pu 6d": 2, "the rest": 1}, "shares_of_the_lowest_empty_state_percent": {"Pu 5f": 60, "Zr 4d": 26, "Pu 6d": 6, "Se 4p": 4, "the rest": 3}, "other_spins_edge_below_the_valence_band_top_eV": 1.28, "other_spins_edge_above_the_conduction_band_bottom_eV": 0.47, "top_and_bottom_have_opposite_spins": false}, "structure": {"cell": {"a": 7.24, "b": 12.308, "c": 8.371, "beta": 107.17}, "sites": [["Rb", "4g", 0, 0.1716, 0], ["Pu", "4h", 0, 0.3332, 0.5], ["Zr", "2c", 0, 0, 0.5], ["Se", "4i", 0.2451, 0, 0.3078], ["Se", "8j", 0.2244, 0.1561, 0.694]], "relaxed_in": "r²SCAN+rVV10", "starting_structure": "a calculated one from the Alexandria database"}, "ground_state": {"method": "r²SCAN+rVV10", "program": "our DFT code", "energy_above_hull_meV_per_atom": 5, "magnetic_order": "ferromagnetic", "kind_of_order_is_decided_in_this_method": false}, "notes_on_the_results": {"notes": ["Part of Pu 6d lies far down, among the s bands, which pull its lower mark down to −12.9 eV, and can pull its centre too, which comes out at −4.76 eV, so neither is given as a value.", "Part of Zr 4d lies far down, among the s bands, which pull its lower mark down to −8.6 eV, and can pull its centre too, which comes out at −3.42 eV, so neither is given as a value.", "The highest energy at which Rb 4p holds most of the states is −11.33 eV, and the next band begins 6.70 eV above that.", "The remaining notes are on the crystal's structure and ground state.", "The ground state's moments on plutonium are the spins alone, without the orbital moments that spin–orbit coupling brings. The real moments on plutonium, and their order, may be quite different, or they may vanish.", "The magnetic order is undecided, since the lowest states are too close to rank with confidence."]}, "run_times": {"this_property": ["Our DFT code, r²SCAN+rVV10 single point with density of states (11 atoms, 100 k-points, 567-point k-mesh for the density of states, spin-polarised): 3.3 min on 16 vCPUs (Intel Xeon)."]}}